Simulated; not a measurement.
{"step": "NiCl2* → NiCl* + Cl*", "face": "NiSi₂(111)", "about": "Part of a network of reactions for the thermal atomic layer deposition of NiSi2 on itself. The slab was cut from the crystal at rev-vdW-DF2's lattice (a = 5.437 Å), and is 10.9 Å thick, with its lowest 50% of atoms held and Si outermost. In rev-vdW-DF2 it had the lowest surface energy of 18 endings of 9 low-index faces that aren't polar, each in its smallest cell, at chemical potentials midway between those of the film's equilibria with its two neighbouring solids. In rev-vdW-DF2's tests of this slab with Cl, CO and an adatom, a finer k-mesh than the energies' moved an energy of adsorption by up to 0.02 eV (2.5%), a wider cell (where the site was the same) by 0.009 eV (1.1%), and more held layers by 0.01 eV (1.2%), where the percentages are of those energies' mean size.", "method": "Plane-wave PAW DFT in our DFT code. rev-vdW-DF2 made the structures and vibrations, from starts that learned potentials proposed, and r²SCAN+rVV10, optB88-vdW and RPBE are single points on those structures. optB88-vdW is close kin to rev-vdW-DF2, so their agreement shows little, and RPBE has no dispersion, so it binds large fragments too weakly. A star marks what is adsorbed. Each fragment is alone in its cell on a clean face, where a film that grows is crowded and rough. Energies are electronic, with no zero-point energy unless they say so. The slab is Ni36Si72, with its lowest 54 atoms held, in a cell of 1.15 nm² by 27.5 Å, with a dipole correction. Its k-mesh is 2×2 shifted for structures and 3×3 shifted for energies, which are extrapolated from a Gaussian smearing of 0.2 eV. Each energy had a search for lower electronic states. rev-vdW-DF2's also tested for a magnet, and the other methods have spin only where it found one. Wavenumbers are with the slab held still, so by the reduced mass the stretch of a bond to one of its atoms is too low, by up to about half where that atom is much the lighter. Reactants and products are each at their lowest found, and apart, from runs that aren't among those timed here. For a metal complex that any cycle doses, a whole silane, H2, O2, O3 and N2O, that is only among the forms in which it lands from the gas. Free molecules and solids were relaxed in rev-vdW-DF2 too, in cells and meshes of their own, and each method has one cutoff for them and the slab. Atoms count as bonded within 1.22 times the sum of their covalent radii plus 0.1 Å, and hollows of different stacking aren't told apart.", "search": "The learned potential PET-MAD began 18 scans and 40 guesses with the bonds half made, and refined the lowest, which it also tried at 24 other places. Another learned potential climbed from 32 copies of the lowest tops. DFT tried 1 of the lowest paths, and a lower one may exist. Moves between sites and conformers are taken to be faster than the step. One calculator jumped between all these structures, which is the likely cause of any warning on its trajectory's energy.", "known_errors": ["Against 15 barriers of small molecules on Ru, Rh, Ir and NiAl, derived from measurements (three are those of functionals that match molecular beams, one of them RPBE), the mean absolute error was 0.41 eV (46% of the mean size) in rev-vdW-DF2, 0.50 (55%) in r²SCAN+rVV10, 0.35 (39%) in optB88-vdW and 0.16 (18%) in RPBE. On average rev-vdW-DF2 put the 7 from the gas 0.56 eV (77%) too low, the 5 splittings on the surface 0.29 eV (31%) too low and the 3 recombinations 0.28 eV (22%) too high. In rev-vdW-DF2, 29 differences between them of over 0.2 eV (0.87 on average) were 58% off, and 86% had the right sign. So rev-vdW-DF2 missed our pass mark (0.2 eV and 25%, with differences under 50% off and 85% right in sign). RPBE met it. Trends between faces are barely tested. No measured case had a halogen, a precursor or a large ligand, or was on Mo or a silicide.", "In all 26 whole reactions that were checked against tabulated enthalpies (of metal halides, carbonyls and RuO₄), all four methods put the way from the gaseous precursor to the film too far uphill, by a mean 1.6 to 1.9 eV a molecule (47% to 57% of the mean size). Their spread doesn't show this error, and how it's shared among the steps is unknown.", "A random 162 steps were searched again on PET-MAD alone, about three times as hard and from another seed. In rev-vdW-DF2 its top was over 0.1 eV lower (about 14% of a typical barrier) in 24, and that much higher in 11. Only 10 of the lower ones were converged saddles that lead to the products, and those were at most 0.5 eV lower.", "As a test of the program alone, VASP made r²SCAN+rVV10 single points on the same structures for 1099 steps of smaller fragments without spin. Its barriers differed from our DFT code's by a mean 0.004 eV (0.6% of their mean size), and by at most 0.03."], "outcome": "The top is a saddle that was converged on DFT's forces, with a negative curvature along its mode. DFT relaxations from its two sides gave the structures before and after it. Those could stop at 0.05 eV/Å, so either may be a shelf and no true minimum.", "top_above_the_reactants_eV": {"rev-vdW-DF2": 0.06, "r²SCAN+rVV10": -0.07, "optB88-vdW": 0.08, "RPBE": -0.04, "range": "0.15 eV, of values near zero (0.15 eV without RPBE)"}, "top_above_the_free_molecule_eV": {"rev-vdW-DF2": -3.12, "r²SCAN+rVV10": -2.84, "optB88-vdW": -3.09, "RPBE": -2.18, "range": "0.94 eV, 33% of their mean size (0.28 eV without RPBE)", "signs": "agree"}, "reaction_energy_eV": {"rev-vdW-DF2": -0.89, "r²SCAN+rVV10": -1.12, "optB88-vdW": -0.81, "RPBE": -0.98, "range": "0.31 eV, 33% of their mean size (0.31 eV without RPBE)", "signs": "agree"}, "rates": {"about": "By transition-state theory, at kT/h over the highest in free energy of the top and the two sides, with no tunnelling, diffusion or count of equivalent paths. Where two fragments meet, a constant is per site, and is to be multiplied by both coverages. The adsorbate's atoms vibrate harmonically on a rigid slab, with imaginary modes and those under 50 cm⁻¹ raised to that, which understates the entropy of what is loosely bound.", "°C": [200, 300, 400], "forward": {"rev-vdW-DF2_zero_point_change_to_the_top_eV": 0.0, "rev-vdW-DF2_prefactor_over_the_top_at_300_°C_per_s": "1.9e+12", "log10_rate_constant_per_s": {"rev-vdW-DF2": [11.7, 11.8, 11.8], "r²SCAN+rVV10": [13.0, 12.9, 12.8], "optB88-vdW": [11.4, 11.5, 11.6], "RPBE": [12.7, 12.6, 12.5], "range": [1.6, 1.4, 1.2], "range_without_RPBE": [1.6, 1.4, 1.2]}}, "backward": {"rev-vdW-DF2_zero_point_change_to_the_top_eV": -0.01, "rev-vdW-DF2_prefactor_over_the_top_at_300_°C_per_s": "3.3e+12", "log10_rate_constant_per_s": {"rev-vdW-DF2": [2.5, 4.2, 5.5], "r²SCAN+rVV10": [1.4, 3.3, 4.7], "optB88-vdW": [3.0, 4.7, 5.9], "RPBE": [2.6, 4.4, 5.6], "range": [1.6, 1.4, 1.2], "range_without_RPBE": [1.6, 1.4, 1.2]}}, "from_the_gas": {"about": "Of an ideal gas that is trapped at every collision, and then either leaves or takes this step, on 15 sites a nm².", "collisions_per_site_and_s_at_10_Pa": [7100.0, 6400.0, 5900.0], "log10_chance_per_collision": {"rev-vdW-DF2": [0.0, 0.0, 0.0], "r²SCAN+rVV10": [0.0, 0.0, 0.0], "optB88-vdW": [0.0, 0.0, 0.0], "RPBE": [0.0, 0.0, 0.0], "range": [0.0, 0.0, 0.0], "range_without_RPBE": [0.0, 0.0, 0.0]}}}, "in_rev-vdW-DF2": {"apart": {"NiCl2*": "Ni to 1 Ni and 2 Si; Cl to 1 Si (×2)", "NiCl*": "Ni to 3 Ni and 4 Si; Cl to 1 Si", "Cl*": "Cl to 1 Si"}, "along_the_path": {"before": {"eV_against_the_top_on_the_structures_mesh": -0.04, "parting_Ni1–Cl3_Å": 2.51, "bonded": "Ni to 1 Ni and 2 Si; Cl to 1 Si (×2)"}, "top": {"eV_against_the_top_on_the_structures_mesh": 0.0, "parting_Ni1–Cl3_Å": 3.6, "bonded": "Ni to 1 Ni and 2 Si; Cl to 1 Si (×2)"}, "after": {"eV_against_the_top_on_the_structures_mesh": -0.94, "parting_Ni1–Cl3_Å": 4.72, "bonded": "Ni to 3 Ni and 4 Si; Cl to 1 Si (×2)"}}, "at_the_top": {"bonds_to_the_slab_Å": {"Ni1–Si(s)": [2.23, 2.32], "Ni1–Ni(s)": [2.45], "Cl2–Si(s)": [2.32], "Cl3–Si(s)": [2.1]}, "own_bonds_Å": {"Ni1–Cl2": 2.21}, "bader_charge_e": -1.26, "bader_charges_e": {"Ni1": 0.06, "Cl2": -0.59, "Cl3": -0.73}, "work_function_eV": {"clean": 4.74, "with_it": 4.99}, "d_band_centre_of_the_bonded_atoms_when_clean_eV": -2.67, "largest_move_of_a_slab_atom_Å": 0.1, "wavenumbers_cm-1": "38i 66 71 78 113 135 191 309 313", "structure_Å": "Ni1 0.00 0.00 1.29; Cl2 -1.03 -1.63 2.38; Cl3 2.99 -1.82 2.13; Ni(s) 1.06 -0.70 -0.81; Si(s) -0.90 -1.75 0.07; Si(s) 1.04 1.53 0.04; Si(s) 2.96 -1.79 0.03"}}, "notes": ["In r²SCAN+rVV10, RPBE the top lies below the reactants or the products, so the barrier is only the rise to the higher of those."], "doubts": ["Some of these results are doubtful; see the notes after them."], "notes_on_the_results": {"doubts": ["On PET-MAD the molecule broke as it landed in 18 of 48 tries, so it probably also has a faster way to split than this one."]}, "run_times": ["a search for a fragment's poses with the learned potential PET-MAD (111 atoms): 668 s on 16 vCPUs (AMD EPYC).", "a search for a step's saddles with the learned potential PET-MAD (111 atoms): 1,318 s on 16 vCPUs (AMD EPYC).", "rev-vdW-DF2 search for a saddle and its ends in our DFT code, with the learned potential PET-MAD choosing the steps (111 atoms): 2,034 s on 16 vCPUs (AMD EPYC).", "rev-vdW-DF2 relaxation of a slab in our DFT code (108 atoms): 33 s on 16 vCPUs (AMD EPYC).", "rev-vdW-DF2 single point on a slab in our DFT code, with a search for lower electronic states, 3 runs (108 to 111 atoms): 26 to 305 s each on 16 vCPUs (AMD EPYC).", "r²SCAN+rVV10 single point on a slab in our DFT code, with a search for lower electronic states, 2 runs (108 to 111 atoms): 128 to 138 s each on 16 vCPUs (AMD EPYC).", "optB88-vdW single point on a slab in our DFT code, with a search for lower electronic states, 2 runs (108 to 111 atoms): 47 to 54 s each on 16 vCPUs (AMD EPYC).", "RPBE single point on a slab in our DFT code, with a search for lower electronic states, 2 runs (108 to 111 atoms): 37 to 45 s each on 16 vCPUs (AMD EPYC).", "searches for saddles and their ends with a learned potential, and not DFT (111 atoms): 18 s on one shared H100.", "rev-vdW-DF2 force constants of an adsorbate by finite differences in our DFT code (111 atoms): 377 s on 16 vCPUs (AMD EPYC)."]}